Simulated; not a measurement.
{"formula": "Sr2Au5Sn3", "space_group": "Ibam", "property": "plasma frequency and Fermi velocity", "method": {"name": "r²SCAN", "program": "The DFT code and BoltzTraP2 26.3.1", "known_error": "In our tests on 28 metals, its plasma frequencies missed the measured ones by 13% in the median and were mostly too high, most of all in the magnets Fe and FeSn, at 1.7 and 2.6 times the measured."}, "notes": ["BoltzTraP2 interpolated the bands from 1408 irreducible k-points. The sums over the Fermi surface are at 300 K, without spin–orbit coupling. The plasma frequency is Drude's, unscreened. All electrons are taken to have one mean free path λ, which isn't calculated. Correlations that make electrons heavier are left out."], "values": {"plasma_frequency_eV": 3.42, "rms_fermi_velocity_1e5_m_per_s": 5.55, "resistivity_times_mean_free_path_1e-16_ohm_m2": 24.8, "lowest_plasma_frequency_eV": 3.15, "highest_plasma_frequency_eV": 3.77, "resistivity_times_mean_free_path_along_best_axis_1e-16_ohm_m2": 19.8, "resistivity_times_mean_free_path_along_worst_axis_1e-16_ohm_m2": 29.6}, "structure": {"cell": {"a": 11.32, "b": 12.956, "c": 6.682}, "sites": [["Sr", "8j", 0.2331, 0.1279, 0], ["Au", "4a", 0, 0, 0.25], ["Au", "8g", 0, 0.2698, 0.25], ["Au", "8j", 0.1514, 0.3893, 0], ["Sn", "4b", 0.5, 0, 0.25], ["Sn", "8j", 0.1158, 0.8645, 0]], "relaxed_in": "r²SCAN", "starting_structure": "a calculated one from the Alexandria database"}, "ground_state": {"method": "r²SCAN", "program": "dft", "energy_above_hull_meV_per_atom": 8, "magnetic_order": "none"}, "notes_on_the_results": {"notes": ["The plasma frequency is 3.77 eV along c, 3.31 along a and 3.15 along b, with a root mean square of 3.42. On their own k-mesh, these sums have 0.36 states per eV and atom at the Fermi level.", "The resistivity times λ is 19.8 × 10⁻¹⁶ Ω m² along c, 27.2 along a and 29.6 along b, with a harmonic mean of 24.8."]}, "run_times": {"this_property": ["r²SCAN single point with band energies, 10 runs (20 atoms, 96 k-points): from 16 s (bands at 37 k-points) to 2.6 min (bands at 320 k-points) on 16 vCPUs, summing to 13 min.", "BoltzTraP2, band interpolation and Boltzmann transport, 5 runs (20 atoms, 10 bands): from 3 s (37 irreducible k-points) to 17 s (1,408 irreducible k-points) on 4 vCPUs (AMD EPYC), summing to 32 s.", "Together these used 3.6 vCPU-hours."]}}